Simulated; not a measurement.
{"formula": "La2MgCu2", "space_group": "P4/mbm", "property": "optical response and colour of a metal", "method": {"name": "r²SCAN", "program": "dft", "known_error": "In our tests on 21 metals, its reflectance near 633 nm missed the measured one by 4 percentage points in the median, but by 19 to 28 in copper, TiN and AuAl₂, and in an earlier test by 38 in VN."}, "notes": ["The spectrum is that of independent particles, without local fields or spin–orbit coupling. The free electrons' damping isn't calculated, but taken as 0.1 eV. The transitions between bands are smeared by 0.1 eV, and their lifetimes, which would smooth peaks and dips, are left out.", "A reflectance is a flat surface's at normal incidence, and the colour is that of its mirror reflection in daylight. They and ε are means over polarisations. The film is free-standing and has that mean ε, and the sunlight is AM1.5G. The sphere is far smaller than the wavelength, and a value for a range is a mean over photon energy. The dip is the lowest clear local minimum from 390 to 750 nm, and its place is only rough.", "r²SCAN puts the filled d bands of Cu too high, so any transitions from them begin too low, in a true metal by some tenths of an eV. r²SCAN misplaces the f levels of La, so the transitions from or to them are unreliable.", "The lowest plasmon is taken as the first energy at which ε₁ rises through zero with an ε₂ under 2, or under 5 if that zero is sharp. The strongest peak of energy loss can lie far higher. Over 8 eV ε₁ often grazes zero, so the plasmon can be many eV wide, and another zero could have counted. Its energy hasn't been tested against measurement."], "structure": {"cell": {"a": 7.986, "c": 3.869}, "sites": [["La", "4g", 0.1726, 0.6726, 0], ["Mg", "2b", 0, 0, 0.5], ["Cu", "4h", 0.3817, 0.8817, 0.5]], "relaxed_in": "r²SCAN", "starting_structure": "a measured one from the Crystallography Open Database"}, "values": {"unscreened_plasma_energy_of_free_electrons_eV": 3.31, "polarisation_of_plasmon_and_onset": "none, as they are those of the mean ε", "lowest_plasmon_eV": 11.36, "interband_onset_eV": null, "reflectance_percent": {"450 nm": 45, "550 nm": 51, "633 nm": 60, "650 nm": 63}, "permittivity_at_633_nm": {"ε1": -6.9, "ε2": 10}, "dip_in_reflectance": {"wavelength_nm": 440, "reflectance_percent": 45}, "interband_ε2": {"0.5 eV": 83, "0.75 eV": 55, "1 eV": 47, "1.25 eV": 28, "1.5 eV": 18, "2 eV": 9.7, "3 eV": 9.1, "5 eV": 5.6}, "plasmonic_quality_−ε1/ε2_at_633_nm": 0.69, "colour_CIELAB": {"L*": 77, "a*": 3, "b*": 6, "C*": 7}, "sunlight_absorbed_by_an_opaque_piece_percent": 37, "daylight_through_a_10_nm_film_percent": 38, "width_of_hyperbolic_range_eV": 0.0, "absorption_of_a_small_sphere_in_water_um2_per_um3": {"400 to 700 nm": 25, "700 to 1350 nm": 5.1}, "mean_interband_ε2_from_800_to_2500_nm": 44}, "ground_state": {"method": "r²SCAN", "program": "dft", "energy_above_hull_meV_per_atom": 0, "magnetic_order": "none"}, "notes_on_the_results": {"notes": ["With the transitions between bands, the lowest plasmon lies at 11.36 eV, where the mean ε₁ rises through zero and ε₂, with the free electrons' part, is 0.48.", "Up to 8 eV, the mean ε₂ of the transitions between bands has a local peak of 6.6 at 5.4 eV. It is already over 1 at 0.3 eV, the lowest energy that is looked at, so no onset is given. A clear window, in which it stays under 1 just above the plasmon, is looked for only where the plasmon lies under 5 eV.", "Between 0.5 and 5 eV, a small sphere of it in water absorbs with its most prominent peak at 4.52 eV, where its cross-section for each volume is 88 μm² per μm³ and ε is −2.6 + 4.5i for the polarisation that absorbs most. The sphere's plasmon needs ε₁ near −3.5 and a small ε₂.", "From 2.65 eV to 3.23 eV, ε₁ is negative for one polarisation and positive for another, and that is the widest of several such stretches. But to count as hyperbolic it has to be larger in size than ε₂ in both, and no such range is 0.05 eV wide. Within that stretch it comes nearest at 2.99 eV, where ε is −3.4 + 8.4i across c and 4.4 + 11i along c."]}, "run_times": {"this_property": ["r²SCAN single point with independent-particle optics (10 atoms, 252 k-points, 117 empty bands): 22 min on 4 vCPUs (AMD EPYC)."]}}